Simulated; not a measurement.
{"property": "hyperfine couplings of a paramagnetic defect, as ESR and ENDOR would see them", "host": "wurtzite GaN", "formula": "GaN", "defect": "Si on a site of Ga next to a vacancy of Ga", "symbol": "Si_Ga–v_Ga", "charge": 1, "spin_S": "3/2", "method": "Every coupling is calculated by DFT, and not measured, in the plane-wave PAW program VASP 6.6.1 (a patched build), with the tensors as in Szász, Hornos, Marsman and Gali (Phys. Rev. B 88, 075202). Each is under its method's name: the screened hybrid HSE06; DD-PBE0, an unscreened hybrid with a share of 1/ε∞ = 0.184 of exact exchange (with ε∞ from r²SCAN in our DFT code); the meta-GGA r²SCAN; or the GGA PBEsol. With less exact exchange a trapped carrier tends to spread further. The cell has 156 sites, on r²SCAN's lattice from our DFT code, with the Γ point alone, a cutoff of 405 eV and the PAW files Ga_d_GW, N and Si_GW. The starting structure and the spin came from an earlier search over sites, shapes and spins, in r²SCAN and HSE06 in our DFT code. HSE06 relaxed it at that spin, aiming at forces under 0.05 eV/Å. Each method was then made self-consistent at that one structure and spin, from HSE06's orbitals. To show the one k-point's error, which is probably smaller in the hybrids, PBEsol was also run on a 2×2×2 Monkhorst–Pack mesh. The contact term includes VASP's perturbative term for the core's polarisation at N, which VASP finds with a GGA's potential in every method. It leaves out the frozen core's polarisation at Ga and Si. No zero-field splitting is given, since this method can't give one for spins on heavier atoms or on separate anions. The calculation is scalar-relativistic, with no spin–orbit coupling, and so has no g shift and no orbital term. It has no vibrations either. Nuclear spins, moments and abundances are from EasySpin's table, after Stone (IAEA INDC(NDS)-0658 and 0650).", "lab_check": "For nuclei other than transition-metal guests' own, the method passed its check against 73 measured couplings of 45 centres: HSE06's median error in a coupling's size was 7%, with 65 within 30%. DD-PBE0's was 7%, r²SCAN's 10% and PBEsol's 19%. HSE06's median error in 16 measured quadrupole couplings' sizes was 8%, and 58 of 71 centres had the point group of their source's model. Signs weren't checked, and many of the measured values were read from abstracts or from others' tables. Another 8 measured centres have no finished calculation.", "known_error": "In tests in HSE06 on a few centres, the largest coupling of the atom with the most spin changed by up to 7% in a cell twice as large (5 centres, in SiC, AlN, Si₃N₄ and HfO₂), by up to 3% with a higher cutoff and finer grids (9 centres), and by under 1% when relaxed further (10). In the first two of those tests, weaker couplings changed by up to 11% and 6%. All of those were at the Γ point. For five more centres in smaller cells of InGaZnO₄, In₂O₃ and ZnO, three of them at a mean-value point, the higher cutoff and finer grids changed none by over 4%. In narrower gaps the spin reaches further, and the errors are larger: for Se⁺ in Si, in PBEsol, 512 sites on a mesh changed the nearest Si's coupling by about 20%, and a weaker one by over a factor of two. Each PAW file was tested on a few small radicals or free ions, against all-electron X2C in PySCF in the same functional, with the coupling's operator by our own code. Each isotope below has VASP's error in a for the worst test with s-like spin, and for the worst with pure p or d spin, whose a comes from polarisation alone, where there was such a test. Those errors are percentages of the all-electron HSE06 value, and a positive one lies on the side away from zero. With p or d spin, much of r²SCAN's and PBEsol's difference from HSE06 in a is this error in the core's treatment, so b and the atoms' spins compare the functionals more fairly. The field gradients weren't tested in that way. Quadrupole couplings of B, Zn, Ga, Ge and In may be somewhat off. Searching 61 defects again, with three times the random moves, found a lower state at 7 of their 183 stable charges (4%).", "definitions": "Couplings are for H = S·A·I, with the state's whole spin S, and include the sign of the isotope's magnetic moment. The isotropic part a is the contact term. The axial part b is half of the dipolar principal value of largest size, so an axial tensor has a + 2b along its axis and a − b across it. At g = 2, 28.0 MHz splits a line by 1 mT. Vzz is the electric field gradient's principal value of largest size, and η is |Vxx − Vyy|/|Vzz|. In the methods other than HSE06, b and Vzz are from the principal values whose axes lie nearest to HSE06's. An atom's spin is the net spin, in electrons, of all the space that is nearer to it than to any other atom, so a vacancy's is shared among its neighbours. The parts by angular momentum are those within its PAW sphere, which misses much of a diffuse orbital and can take in some of a neighbour's. Places are in Å from the defect's middle. They and the axes are in the Cartesian frame of the primitive cell below. A small v is a vacancy.", "notes": ["The search's lowest state has opposed spins, whose couplings one determinant can't give, so the state with those spins parallel is given by our choice.", "Another state, with Sz = 1/2, was relaxed too, and in HSE06 lies 0.01 eV below this one, which is too close to tell which is the ground state. That one has opposed spins, and so is a mixture of spin states, whose own energies usually lie further apart."], "structure_in_HSE06": {"in_words": "One Si lies on a 4-fold site of Ga, with 4 N at 1.71 to 1.81 Å. A 4-fold site of Ga is empty, 3.19 Å from the Si.", "atoms_as_element_x_y_z_spin": ["Si 1.59 -0.01 -0.01 0.00", "N 0.25 -0.89 -0.60 0.07", "N 3.10 -0.82 -0.57 0.00", "N 1.61 1.69 -0.58 0.00", "N 1.61 0.01 1.80 0.00", "N -1.60 2.09 -0.71 0.87", "N -1.60 0.02 2.22 0.86", "N -3.41 -1.02 -0.71 0.87"]}, "spin_on_all_atoms_by_element": {"HSE06": {"Ga": -0.04, "N": 3.04, "Si": 0.0}, "DD-PBE0": {"Ga": -0.03, "N": 3.03, "Si": 0.0}, "r²SCAN": {"Ga": -0.05, "N": 3.05, "Si": 0.0}, "PBEsol": {"Ga": 0.01, "N": 2.99, "Si": 0.0}, "PBEsol on the mesh": {"Ga": 0.01, "N": 2.98, "Si": 0.0}}, "isotopes": {"²⁹Si": {"I": "1/2", "γ/2π_MHz/T": -8.465, "natural_abundance_percent": 4.6832, "tests_on_radicals": {"with s-like spin": {"all_electron_a_in_HSE06_MHz": -416, "VASP's_error_percent": {"HSE06": 1, "r²SCAN": -5, "PBEsol": 2}}, "with pure p spin": {"all_electron_a_in_HSE06_MHz": -145, "VASP's_error_percent": {"HSE06": 3, "r²SCAN": -15, "PBEsol": 8}}, "VASP's_error_in_b_in_HSE06_percent": -1}}, "⁶⁹Ga": {"I": "3/2", "γ/2π_MHz/T": 10.248, "Q_barn": 0.171, "natural_abundance_percent": 60.108, "tests_on_radicals": {"with s-like spin": {"all_electron_a_in_HSE06_MHz": 1783, "VASP's_error_percent": {"HSE06": -1, "r²SCAN": -3, "PBEsol": 0}}, "with pure p spin": {"all_electron_a_in_HSE06_MHz": -310, "VASP's_error_percent": {"HSE06": 22, "r²SCAN": 31, "PBEsol": 5}}, "VASP's_error_in_b_in_HSE06_percent": -2}}, "¹⁴N": {"I": "1", "γ/2π_MHz/T": 3.078, "Q_barn": 0.02044, "natural_abundance_percent": 99.632, "tests_on_radicals": {"with s-like spin": {"all_electron_a_in_HSE06_MHz": 127, "VASP's_error_percent": {"HSE06": 2, "r²SCAN": 13, "PBEsol": 5}}, "with pure p spin": {"all_electron_a_in_HSE06_MHz": 26.2, "VASP's_error_percent": {"HSE06": 6, "r²SCAN": 67, "PBEsol": 22}}, "VASP's_error_in_b_in_HSE06_percent": 3}}}, "about_the_shells": "No symmetry was imposed on the runs. The approximate point group has those of the crystal's operations that keep the nearby atoms within 0.07 Å (0.2 Å in a flexible network, if its bonds match), and the main spins and their couplings within 15%, in HSE06 or on a mesh if one was run. Spins and tensors are averaged over it, since the supercell and its k-point often have less symmetry than the defect. Where they split like nuclei by more than that, the group found is too low. A shell is the nuclei of one element that lie about as far from the defect's middle and whose principal values match within about 5% of the largest, by symmetry or by chance. Its values are their mean, and its place, neighbours and axis are those of one of them. Only the defect's own atoms, those with the most spin and the most strongly coupled are given, and none that lies nearly as close to the defect's image in the next cell. The values are for one frozen structure, whose spin can be gathered on fewer atoms than ESR finds. A real centre that hops or tunnels between like distortions shows their average, and one on another of the host's sites may differ.", "approximate_point_group": "C1", "shells": [{"nucleus": "²⁹Si", "count": 1, "role": "the defect's own", "place_Å": "1.59 -0.01 -0.01", "from_the_nearest_atom_with_the_most_spin_Å": 5.15, "neighbours": "4 N at 1.71 to 1.81 Å", "spin_on_each_atom": {"HSE06": 0.0, "DD-PBE0": 0.0, "r²SCAN": 0.0, "PBEsol": 0.003, "PBEsol on the mesh": 0.003}, "spin_in_its_sphere_in_HSE06": {"p": -0.001, "d": 0.001}, "isotropic_a_MHz": {"HSE06": 1.2, "DD-PBE0": 1.38, "r²SCAN": 2.04, "PBEsol": 2.37, "PBEsol on the mesh": 2.17}, "axial_b_MHz": {"HSE06": -0.11, "DD-PBE0": -0.11, "r²SCAN": -0.1, "PBEsol": -0.11, "PBEsol on the mesh": -0.12}, "principal_values_in_HSE06_MHz": [1.34, 1.28, 0.98], "axis_of_b_in_HSE06": "1.00 -0.01 0.02"}, {"nucleus": "⁶⁹Ga", "count": 1, "place_Å": "0.05 2.74 0.03", "from_the_nearest_atom_with_the_most_spin_Å": 5.16, "neighbours": "4 N at 1.92 to 1.98 Å", "spin_on_each_atom": {"HSE06": -0.005, "DD-PBE0": -0.005, "r²SCAN": -0.007, "PBEsol": -0.002, "PBEsol on the mesh": -0.002}, "spin_in_its_sphere_in_HSE06": {"s": -0.006, "p": -0.011, "d": 0.009}, "isotropic_a_MHz": {"HSE06": -37.8, "DD-PBE0": -36.3, "r²SCAN": -38.7, "PBEsol": -31.7, "PBEsol on the mesh": -31.0}, "axial_b_MHz": {"HSE06": -0.38, "DD-PBE0": -0.43, "r²SCAN": -0.39, "PBEsol": -0.63, "PBEsol on the mesh": -0.62}, "principal_values_in_HSE06_MHz": [-38.6, -37.7, -37.2], "axis_of_b_in_HSE06": "-0.09 0.47 0.88", "quadrupole_coupling_eQVzz/h_MHz": {"HSE06": -11.1, "DD-PBE0": -11.3, "r²SCAN": -11.3, "PBEsol": -12.5, "PBEsol on the mesh": -12.3}, "η_in_HSE06": 0.38}, {"nucleus": "¹⁴N", "count": 2, "place_Å": "-1.60 2.09 -0.71", "from_the_nearest_atom_with_the_most_spin_Å": 3.6, "neighbours": "3 Ga at 1.92 to 1.94 Å", "spin_on_each_atom": {"HSE06": 0.864, "DD-PBE0": 0.84, "r²SCAN": 0.823, "PBEsol": 0.703, "PBEsol on the mesh": 0.716}, "spin_in_its_sphere_in_HSE06": {"s": 0.023, "p": 0.546}, "isotropic_a_MHz": {"HSE06": 11.7, "DD-PBE0": 10.7, "r²SCAN": 20.0, "PBEsol": 8.16, "PBEsol on the mesh": 8.26}, "core's_part_of_a_in_HSE06_MHz": -13.2, "axial_b_MHz": {"HSE06": 13.0, "DD-PBE0": 12.7, "r²SCAN": 12.6, "PBEsol": 10.4, "PBEsol on the mesh": 10.7}, "principal_values_in_HSE06_MHz": [37.7, -1.27, -1.21], "axis_of_b_in_HSE06": "0.00 0.95 -0.31", "quadrupole_coupling_eQVzz/h_MHz": {"HSE06": 4.32, "DD-PBE0": 4.14, "r²SCAN": 3.93, "PBEsol": 2.85, "PBEsol on the mesh": 3.0}, "η_in_HSE06": 0.02}, {"nucleus": "¹⁴N", "count": 1, "role": "the one with the most spin in HSE06", "place_Å": "-3.41 -1.02 -0.71", "neighbours": "3 Ga at 1.93 to 1.94 Å", "spin_on_each_atom": {"HSE06": 0.874, "DD-PBE0": 0.853, "r²SCAN": 0.836, "PBEsol": 0.714, "PBEsol on the mesh": 0.725}, "spin_in_its_sphere_in_HSE06": {"s": 0.023, "p": 0.549}, "isotropic_a_MHz": {"HSE06": 11.5, "DD-PBE0": 10.5, "r²SCAN": 19.9, "PBEsol": 7.88, "PBEsol on the mesh": 7.99}, "core's_part_of_a_in_HSE06_MHz": -13.3, "axial_b_MHz": {"HSE06": 13.0, "DD-PBE0": 12.8, "r²SCAN": 12.7, "PBEsol": 10.5, "PBEsol on the mesh": 10.7}, "principal_values_in_HSE06_MHz": [37.5, -1.59, -1.55], "axis_of_b_in_HSE06": "0.82 0.47 0.32", "quadrupole_coupling_eQVzz/h_MHz": {"HSE06": 4.45, "DD-PBE0": 4.29, "r²SCAN": 4.1, "PBEsol": 2.99, "PBEsol on the mesh": 3.12}, "η_in_HSE06": 0.03}, {"nucleus": "⁶⁹Ga", "count": 1, "place_Å": "-4.83 0.05 0.03", "from_the_nearest_atom_with_the_most_spin_Å": 1.93, "neighbours": "4 N at 1.93 to 1.94 Å", "spin_on_each_atom": {"HSE06": -0.004, "DD-PBE0": -0.003, "r²SCAN": -0.005, "PBEsol": 0.0, "PBEsol on the mesh": -0.001}, "spin_in_its_sphere_in_HSE06": {"s": -0.006, "p": -0.011, "d": 0.01}, "isotropic_a_MHz": {"HSE06": -35.5, "DD-PBE0": -34.3, "r²SCAN": -36.8, "PBEsol": -30.5, "PBEsol on the mesh": -30.6}, "axial_b_MHz": {"HSE06": -0.4, "DD-PBE0": -0.47, "r²SCAN": -0.37, "PBEsol": -0.76, "PBEsol on the mesh": -0.72}, "principal_values_in_HSE06_MHz": [-36.3, -35.2, -35.0], "axis_of_b_in_HSE06": "-0.09 -0.51 0.85", "quadrupole_coupling_eQVzz/h_MHz": {"HSE06": 10.1, "DD-PBE0": 10.0, "r²SCAN": 9.7, "PBEsol": 9.57, "PBEsol on the mesh": 9.52}, "η_in_HSE06": 0.35}, {"nucleus": "⁶⁹Ga", "count": 2, "place_Å": "-3.24 2.79 0.03", "from_the_nearest_atom_with_the_most_spin_Å": 3.89, "neighbours": "4 N at 1.93 to 1.94 Å", "spin_on_each_atom": {"HSE06": -0.004, "DD-PBE0": -0.004, "r²SCAN": -0.006, "PBEsol": -0.001, "PBEsol on the mesh": -0.001}, "spin_in_its_sphere_in_HSE06": {"s": -0.006, "p": -0.011, "d": 0.01}, "isotropic_a_MHz": {"HSE06": -35.1, "DD-PBE0": -33.9, "r²SCAN": -36.4, "PBEsol": -30.5, "PBEsol on the mesh": -29.9}, "axial_b_MHz": {"HSE06": -0.36, "DD-PBE0": -0.42, "r²SCAN": -0.33, "PBEsol": -0.68, "PBEsol on the mesh": -0.65}, "principal_values_in_HSE06_MHz": [-35.8, -34.8, -34.6], "axis_of_b_in_HSE06": "0.38 0.32 0.87", "quadrupole_coupling_eQVzz/h_MHz": {"HSE06": 11.1, "DD-PBE0": 10.9, "r²SCAN": 10.5, "PBEsol": 10.1, "PBEsol on the mesh": 10.1}, "η_in_HSE06": 0.41}, {"nucleus": "⁶⁹Ga", "count": 1, "place_Å": "0.04 -0.93 2.56", "from_the_nearest_atom_with_the_most_spin_Å": 4.75, "neighbours": "4 N at 1.92 to 1.98 Å", "spin_on_each_atom": {"HSE06": -0.006, "DD-PBE0": -0.006, "r²SCAN": -0.008, "PBEsol": -0.003, "PBEsol on the mesh": -0.003}, "spin_in_its_sphere_in_HSE06": {"s": -0.006, "p": -0.012, "d": 0.008}, "isotropic_a_MHz": {"HSE06": -35.1, "DD-PBE0": -33.5, "r²SCAN": -35.7, "PBEsol": -29.8, "PBEsol on the mesh": -29.9}, "axial_b_MHz": {"HSE06": 0.28, "DD-PBE0": 0.25, "r²SCAN": 0.34, "PBEsol": 0.41, "PBEsol on the mesh": 0.4}, "principal_values_in_HSE06_MHz": [-35.5, -35.2, -34.5], "axis_of_b_in_HSE06": "-0.56 0.07 0.82", "quadrupole_coupling_eQVzz/h_MHz": {"HSE06": -15.2, "DD-PBE0": -15.3, "r²SCAN": -15.2, "PBEsol": -15.6, "PBEsol on the mesh": -15.4}, "η_in_HSE06": 0.39}, {"nucleus": "⁶⁹Ga", "count": 1, "place_Å": "-3.18 -0.90 -2.63", "from_the_nearest_atom_with_the_most_spin_Å": 1.94, "neighbours": "4 N at 1.93 to 1.94 Å", "spin_on_each_atom": {"HSE06": -0.003, "DD-PBE0": -0.002, "r²SCAN": -0.004, "PBEsol": 0.001, "PBEsol on the mesh": 0.001}, "spin_in_its_sphere_in_HSE06": {"s": -0.006, "p": -0.011, "d": 0.01}, "isotropic_a_MHz": {"HSE06": -32.5, "DD-PBE0": -31.5, "r²SCAN": -34.5, "PBEsol": -29.3, "PBEsol on the mesh": -29.4}, "axial_b_MHz": {"HSE06": 1.04, "DD-PBE0": 1.04, "r²SCAN": 1.03, "PBEsol": 1.11, "PBEsol on the mesh": 1.1}, "principal_values_in_HSE06_MHz": [-34.0, -33.1, -30.4], "axis_of_b_in_HSE06": "0.71 0.42 -0.56", "quadrupole_coupling_eQVzz/h_MHz": {"HSE06": 11.0, "DD-PBE0": 10.6, "r²SCAN": 9.81, "PBEsol": 7.91, "PBEsol on the mesh": 8.13}, "η_in_HSE06": 0.45}], "agreement_between_methods": {"about": "Each is against HSE06. The overlap is 1 − Σ|s − s′|/Σ(|s| + |s′|) over all atoms, and is 1 where their spins are the same. The counts and the mean are over the shells above that have a principal value of 5 MHz or more in HSE06, and the mean is of the changes' sizes, in the principal value whose axis lies nearest to that of HSE06's largest.", "DD-PBE0": {"overlap_of_the_atoms'_spins": 0.98, "shells_with_the_same_sign_of_a": "7 of 7", "same_strongest_shell": true, "mean_change_in_the_largest_principal_value_percent": 4}, "r²SCAN": {"overlap_of_the_atoms'_spins": 0.96, "shells_with_the_same_sign_of_a": "7 of 7", "same_strongest_shell": false, "mean_change_in_the_largest_principal_value_percent": 8}, "PBEsol": {"overlap_of_the_atoms'_spins": 0.84, "shells_with_the_same_sign_of_a": "7 of 7", "same_strongest_shell": true, "mean_change_in_the_largest_principal_value_percent": 15}}, "host_crystal": {"space_group": "P6_3mc", "primitive_cell_Å": ["3.1839 0.0000 0.0000", "-1.5920 2.7574 0.0000", "0.0000 0.0000 5.1846"], "supercell_matrix": [[3, -1, 1], [-2, -3, 2], [1, -2, -2]], "nearest_image_Å": 12.6}, "run_times": ["a rough start in PBEsol or PBEsol+U, an HSE06 relaxation, and the couplings in HSE06 and then in the three other methods, and in PBEsol on a mesh, in VASP (155 atoms): 4,949 s on 32 vCPUs (Intel Xeon).", "a rough start in PBEsol or PBEsol+U and an HSE06 relaxation of the other state, in VASP (155 atoms): 2,607 s on 32 vCPUs (AMD EPYC)."]}